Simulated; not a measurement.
{"formula": "CsCoRhSe3", "space_group": "P2_1/m", "property": "refractive index and optical absorption", "method": {"name": "r²SCAN+rVV10 by independent particles, moved to HSE06's gap, without excitons, local fields, phonons or spin–orbit coupling", "program": "dft", "known_error": "We have no test on magnets, and in our tests on 54 other crystals with direct gaps over 1.2 eV, it missed the refractive index measured below the gap by 3% on average."}, "notes": ["HSE06 can open a false gap in a magnetic chalcogenide, pnictide or intermetallic compound of V, Cr, Fe, Co or Ni that is really a metal, or make a real gap far too wide: in one of our tests three times the measured one.", "The onsets share the error of HSE06's gap. In our tests on 44 magnetic insulators of 3d metals, HSE06 missed the measured gap, mostly an edge of absorption, by 0.7 eV on average, and was usually too wide.", "The remaining notes are on the crystal's structure and ground state.", "r²SCAN's large moments can open a gap in a chalcogenide or pnictide of Fe, Co or Ni that is really a metal, as FeSe is, though a real gap may also be over twice as wide.", "r²SCAN+rVV10 can choose the wrong magnetic order, or give one to a crystal that really has none."], "caution": "Some of these results are doubtful; see the notes after them.", "structure": {"cell": {"a": 8.839, "b": 3.797, "c": 9.817, "beta": 115.37}, "sites": [["Cs", "2e", 0.017, 0.25, 0.2633], ["Co", "2e", 0.5186, 0.25, 0.6016], ["Rh", "2e", 0.4773, 0.25, 0.1526], ["Se", "2e", 0.3542, 0.25, 0.8749], ["Se", "2e", 0.6643, 0.25, 0.4384], ["Se", "2e", 0.7208, 0.25, 0.854]], "relaxed_in": "r²SCAN+rVV10", "starting_structure": "a calculated one from the Alexandria database"}, "values": {"refractive_index_at_long_wavelengths": 2.88, "electronic_permittivity": 8.3, "refractive_index_at_589_nm": 3.48, "refractive_index_at_589_nm_by_polarisation": {"nearly perpendicular to the bc plane": 2.82, "along c": 3.69, "at 4° from b": 3.86}, "birefringence_at_long_wavelengths": 0.559, "birefringence_at_589_nm": 1.039, "abbe_number": null, "onset_of_direct_absorption_at_1_per_μm_eV": 1.96, "onset_above_band_gap_eV": 0.19, "onset_of_direct_absorption_at_10_per_μm_eV": 2.03, "direct_absorption_at_589_nm_per_μm": 9.5, "efficiency_of_an_ideal_solar_cell_0.5_μm_thick_by_direct_absorption_percent": 20.8}, "ground_state": {"method": "r²SCAN+rVV10", "program": "dft", "energy_above_hull_meV_per_atom": 12, "magnetic_order": "antiferromagnetic"}, "notes_on_the_results": {"notes": ["Every transition is moved up by 1.18 eV, which makes the least direct gap 1.96 eV, as in HSE06. The band gap in HSE06 is 1.77 eV, and without phonons nothing is absorbed between the two.", "The transition across r²SCAN+rVV10's least direct gap is forbidden or nearly so: its Kane energy 2|p|²/m is under 0.01 eV. The first transition at that point whose mean Kane energy is 1 eV or more lies 1.62 eV higher. But absorption is strong just above that gap, so the transition across the least direct gap doesn't describe the edge.", "Some polarisation reaches 1 per μm at 1.96 eV, and at 2.14 eV all of them do, a spread of 0.19 eV. The first polarisation lies at 38° from b and the last at 17° from a, 81° apart.", "Up to 9 eV, the mean ε₂, smoothed by 0.1 eV, has peaks of 11 at 3.5 eV and 5.9 at 7.0 eV.", "Light of 589 nm lies above the direct gap, so the index there is the real part of a complex one, which we haven't tested and which can change fast with the wavelength. The mean index rises by 0.0936 from 656 to 486 nm, for an Abbe number of 26.7, which doesn't count, since the crystal absorbs at or near those wavelengths.", "Sunlight (AM1.5G) offers 20.4 mA/cm² above the band gap of 1.77 eV, of which a film 500 nm thick on a mirror, with no reflection at its front, absorbs 15.4 by direct transitions. With only the radiative loss of a perfect absorber with that gap, a film's efficiency would be 20.8%. That is as uncertain as the absorption near the edge.", "The shift exceeds the gap that it corrects, so the strength of the absorption near the edge is uncertain. Where that absorption is strong, the index is uncertain too, even at long wavelengths. In a magnet one shift for all transitions is crude, and those within an ion's own shell, which colour many such crystals, are missing. Its magnetic order, with its orbitals, has less symmetry than the given structure, and so adds to any difference between polarisations. Domains, or warmth, would average that part out.", "The remaining notes are on the crystal's structure and ground state.", "In its magnetic order, a distortion strains the crystal by up to 0.8% and shifts atoms by up to 0.08 Å, which is averaged out in the structure that is given."]}, "run_times": {"this_property": ["HSE06 single point with band energies (24 atoms, 18 k-points, bands at 7 k-points, spin-polarised): 3.5 min on 32 vCPUs (Intel Xeon).", "r²SCAN+rVV10 single point with independent-particle optics (24 atoms, 72 k-points, 331 bands, k·p interpolation between the k-points, spin-polarised): 7.3 min on 16 vCPUs (Intel Xeon).", "r²SCAN+rVV10 single point with independent-particle optics (24 atoms, 72 k-points, 1 k-point for the optics, 76 empty bands, spin-polarised): 3.6 min on 16 vCPUs (Intel Xeon).", "Together these used 4.8 vCPU-hours."]}}